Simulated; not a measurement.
{"formula": "MgSnO3", "space_group": "R-3", "property": "lattice thermal conductivity", "of": {"temperature_K": 600}, "method": {"name": "the phonons' Boltzmann equation with three-phonon, four-phonon and isotope scattering, and wave-like tunnelling between branches, on forces from r²SCAN", "program": "The DFT code, phono3py 4.13 and FourPhonon 1.3, with our own scripts for the force constants", "known_error": "In our test of r²SCAN near 300 K on 44 crystals that are bonded in three dimensions, it lay typically 13% above single crystals' measured values and 50% above polycrystals', and one in ten was off by a factor of 2."}, "notes": ["The crystal is taken as perfectly ordered, and any mixing of its elements on one kind of site, as in a solid solution, would usually lower the conductivity, and greatly if their masses differ widely.", "The conductivity is a mean over directions, for the perfect lattice as it is at 0 K, whether or not that survives to this temperature.", "The force constants were fitted to the forces in 142 randomly displaced supercells, with Born charges found by perturbation theory with r²SCAN.", "The strongest bonds set the cubic forces' share, which says little of a loosely held atom.", "The carriers' medians are weighted by the heat that each mode carries, and that of the free path needn't be the product of the other two. These medians follow whichever modes still carry the heat, so more scattering can raise them.", "Branches are counted from the lowest at each wavevector.", "The phonons' mesh has 1,089 wavevectors, and a listed mode's share of the heat is that of all its equivalent wavevectors together. The modes nearest Γ also stand for the longer waves that the mesh misses, so their shares, and those of the lowest frequencies, depend on the mesh.", "Tunnelling between branches is in the conductivity, and is left out of the shares of the heat and of the medians.", "The grains' walls are taken to scatter every phonon. The values by axis within one grain have the bulk crystal's tunnelling.", "Wavevectors q are in the reciprocal axes of the conventional cell.", "The values leave out spin–orbit coupling.", "The remaining notes are on the crystal's structure and ground state.", "The gap in r²SCAN is typically 20 to 30% too narrow, by our tests."], "values": {"conductivity_W_per_m_K": 6.2, "conductivity_by_axis_W_per_m_K": {"a": 6.3, "b": 6.3, "c": 5.9}, "isotopically_pure_conductivity_W_per_m_K": 6.3, "conductivity_in_100_nm_grains_W_per_m_K": 4.2, "conductivity_by_axis_within_one_100_nm_grain_W_per_m_K": {"a": 4.4, "b": 4.4, "c": 3.8}, "frequency_below_which_heat_is_carried_in_100_nm_grains_cm-1": {"50%": 94, "90%": 288}, "percent_of_heat_by_the_lowest_three_branches_in_100_nm_grains": 74, "lattice_thermal_diffusivity_mm2_per_s": 1.8, "isochoric_heat_capacity_MJ_per_m3_K": 3.39, "heat_carriers": {"median_free_path_nm": 34, "median_speed_km_per_s": 3.7, "median_lifetime_ps": 8.2, "percent_of_heat_capacity_that_carries_half_the_heat": 0.52}, "frequency_below_which_heat_is_carried_cm-1": {"50%": 74, "90%": 239}, "percent_of_heat_by_frequency_cm-1": {"0 to 50": 31, "50 to 100": 38, "100 to 150": 14, "150 to 200": 3, "200 to 250": 5, "250 to 300": 3, "300 to 350": 2, "over 350": 4}, "percent_of_heat_by_branch": {"1": 15, "2": 42, "3": 25, "4": 2, "5": 3, "6": 2, "7 to 30": 11}, "modes_that_carry_the_most_heat": [{"branch": 3, "at": "q = (1/11, 0, 0)", "equivalent_wavevectors": 6, "frequency_cm-1": 49, "speed_km_per_s": 7.2, "lifetime_ps": 28, "percent_of_heat": 8.1}, {"branch": 2, "at": "q = (1/11, 0, 1/3)", "equivalent_wavevectors": 6, "frequency_cm-1": 42, "speed_km_per_s": 4.0, "lifetime_ps": 64, "percent_of_heat": 6.0}, {"branch": 2, "at": "q = (1/11, 0, 0)", "equivalent_wavevectors": 6, "frequency_cm-1": 27, "speed_km_per_s": 4.1, "lifetime_ps": 60, "percent_of_heat": 5.6}, {"branch": 2, "at": "q = (0, 1/11, 1/3)", "equivalent_wavevectors": 6, "frequency_cm-1": 42, "speed_km_per_s": 4.0, "lifetime_ps": 41, "percent_of_heat": 3.8}, {"branch": 3, "at": "q = (0, 0, 1/3)", "equivalent_wavevectors": 2, "frequency_cm-1": 51, "speed_km_per_s": 6.3, "lifetime_ps": 35, "percent_of_heat": 3.6}, {"branch": 3, "at": "q = (1/11, 0, 1/3)", "equivalent_wavevectors": 6, "frequency_cm-1": 69, "speed_km_per_s": 6.3, "lifetime_ps": 8.2, "percent_of_heat": 1.9}, {"branch": 3, "at": "q = (1/11, 1/11, 0)", "equivalent_wavevectors": 6, "frequency_cm-1": 83, "speed_km_per_s": 6.7, "lifetime_ps": 8.3, "percent_of_heat": 1.7}, {"branch": 1, "at": "q = (1/11, 0, 0)", "equivalent_wavevectors": 6, "frequency_cm-1": 24, "speed_km_per_s": 3.7, "lifetime_ps": 21, "percent_of_heat": 1.6}], "heat_capacity_weighted_anharmonic_linewidth_percent_of_frequency": 2.9, "cubic_forces_at_classical_thermal_displacements_percent_of_harmonic": 19, "four_phonon_percent_of_heat_carrying_phonons_scattering": 7, "tunnelling_percent_of_conductivity": 8}, "structure": {"cell": {"a": 5.265, "c": 14.102}, "sites": [["Mg", "6c", 0, 0, 0.1435], ["Sn", "6c", 0, 0, 0.3523], ["O", "18f", 0.0056, 0.3031, 0.2512]], "relaxed_in": "r²SCAN", "starting_structure": "a calculated one from the Materials Project"}, "ground_state": {"method": "r²SCAN", "program": "dft", "energy_above_hull_meV_per_atom": 9, "magnetic_order": "none"}, "notes_on_the_results": {"notes": ["The conductivity would be 7% higher without four-phonon scattering, and unchanged in the relaxation-time approximation.", "Our own correction for the longest sound waves, which phono3py's mesh samples poorly, gives 13% of the conductivity.", "Tunnelling isn't calculated again for the mean values without four-phonon scattering, with one isotope of each element and in grains, but is held at 0.47 W/(m K).", "By the fitted force constants, the lowest optical mode at Γ is 160 cm⁻¹, moving the atoms mostly along c, with 92% of its kinetic energy on Sn; and the lowest mode of the waves that double the cell, at q = (0, 0, 3/2), is 98 cm⁻¹, moving the atoms mostly perpendicular to c, with 79% of its kinetic energy on Sn and 18% on O.", "A separate calculation of its harmonic spectrum, by frozen waves, found no imaginary mode at its own wavevectors."]}, "run_times": {"this_property": ["Drawing of randomly displaced supercells: 2 s on 4 vCPUs (AMD EPYC).", "r²SCAN single point, 144 runs: from 10 s (30 atoms, 9 k-points) to 30 s (40 atoms, 12 k-points) on 4 vCPUs (AMD EPYC), summing to 45 min.", "r²SCAN single point, 2 runs (50 atoms, 12 k-points): 10 to 11 s each on 16 vCPUs (AMD EPYC).", "r²SCAN DFPT permittivity and Born charges with their ground state (10 atoms, 98 k-points, further k-points of its own for the field's response): 9 s on 16 vCPUs (AMD EPYC).", "phono3py and FourPhonon, phonon Boltzmann transport with three-phonon scattering and randomly sampled four-phonon processes, after a fit of force constants to given forces (10 atoms, 1,089 three-phonon q-points): 4.5 min on 16 vCPUs (AMD EPYC).", "Together these used 4.3 vCPU-hours."]}}